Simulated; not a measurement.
{"formula": "Ba5P2OS", "space_group": "Cmc2_1", "property": "electronic permittivity and Born charges", "method": {"name": "HSE06 perturbation theory, with the ions held, on the structure from r²SCAN+rVV10", "program": "dft", "known_error": "In our tests of HSE06 on 19 crystals without moments, the electronic permittivity was typically 2% from the measured one, and at worst 35% too low."}, "notes": ["The indices and the reflectance, at normal incidence, hold well below the gap and above the vibrations, and the polarisability is by Clausius and Mossotti's relation. A single permittivity is a mean over directions, and the single index and the reflectance follow from the mean electronic permittivity. The principal indices are listed lowest first, and the birefringence is their spread.", "Tensors have x along a and y in the plane of a and b, and a Born tensor is that of the atom at its site's listed position, with a row for each direction of the field. An element's sites are numbered in the structure's order.", "The structure's stability wasn't tested in HSE06."], "caution": "Some of these results are doubtful; see the notes after them.", "structure": {"cell": {"a": 4.618, "b": 18.741, "c": 12.985}, "sites": [["Ba", "4a", 0, 0.0063, 0], ["Ba", "4a", 0, 0.1347, 0.2245], ["Ba", "4a", 0, 0.1723, 0.5819], ["Ba", "4a", 0, 0.2116, 0.9023], ["Ba", "4a", 0, 0.4626, 0.2554], ["P", "4a", 0, 0.3711, 0.5361], ["P", "4a", 0, 0.3881, 0.9124], ["O", "4a", 0, 0.041, 0.6771], ["S", "4a", 0, 0.2964, 0.2358]], "relaxed_in": "r²SCAN+rVV10", "starting_structure": "a calculated one from the Alexandria database"}, "values": {"electronic_permittivity": 6.24, "refractive_index": 2.5, "principal_refractive_indices": [2.471, 2.489, 2.536], "birefringence": 0.065, "reflectance_below_the_gap": 0.183, "electronic_polarisability_Å3_per_formula_unit": 42.7, "electronic_permittivity_tensor": [[6.43, 0, 0], [0, 6.11, 0], [0, 0, 6.19]], "born_charges_e": [{"site": "Ba1", "mean": 2.41, "tensor": [[2.62, 0, 0], [0, 2.62, 0.14], [0, 0.18, 1.99]]}, {"site": "Ba2", "mean": 2.52, "tensor": [[2.63, 0, 0], [0, 2.09, 0.1], [0, 0.05, 2.84]]}, {"site": "Ba3", "mean": 2.61, "tensor": [[2.73, 0, 0], [0, 2.59, 0.09], [0, 0.22, 2.52]]}, {"site": "Ba4", "mean": 2.41, "tensor": [[2.63, 0, 0], [0, 2.16, -0.5], [0, -0.45, 2.43]]}, {"site": "Ba5", "mean": 2.66, "tensor": [[2.71, 0, 0], [0, 2.67, 0], [0, 0.09, 2.6]]}, {"site": "P1", "mean": -3.46, "tensor": [[-3.9, 0, 0], [0, -3.28, -0.12], [0, -0.1, -3.2]]}, {"site": "P2", "mean": -3.52, "tensor": [[-3.74, 0, 0], [0, -3.55, 0], [0, 0.15, -3.29]]}, {"site": "O", "mean": -2.83, "tensor": [[-2.96, 0, 0], [0, -2.58, 0.02], [0, -0.01, -2.96]]}, {"site": "S", "mean": -2.79, "tensor": [[-2.73, 0, 0], [0, -2.71, 0.01], [0, 0.02, -2.94]]}]}, "ground_state": {"method": "r²SCAN+rVV10", "program": "dft", "energy_above_hull_meV_per_atom": 49, "magnetic_order": "none"}, "notes_on_the_results": {"notes": ["Those differ slightly, which adds to the error of any difference between the runs, and can by itself fail a check.", "The field's k-mesh was a little too coarse. So HSE06's response is corrected by two thirds of the change that r²SCAN shows from that mesh to a converged one, since HSE06's electronic permittivity changed by about that share in our tests. Uncorrected, the mean electronic permittivity is 6.12.", "Where the gap without exact exchange is narrow or closed, as it is here, HSE06's electronic permittivity can be far off.", "The remaining notes are on the crystal's structure and ground state.", "At its size, the gap in r²SCAN+rVV10 is typically 20 to 40% too narrow, by our tests, and can be under half the real one."]}, "run_times": {"this_property": ["HSE06 single point (18 atoms, 20 k-points): 55 s on 16 vCPUs (Intel Xeon).", "HSE06 DFPT permittivity and Born charges with their ground state (18 atoms, 20 k-points): 27 min on 32 vCPUs (Intel Xeon).", "r²SCAN DFPT permittivity and Born charges with their ground state (18 atoms, 20 k-points): 2.0 min on 16 vCPUs (Intel Xeon).", "r²SCAN DFPT permittivity and Born charges with their ground state (18 atoms, 81 k-points, 192-point k-mesh for the density and further k-points of its own for the field's response): 5.9 min on 16 vCPUs (Intel Xeon).", "Together these used 17 vCPU-hours."]}}